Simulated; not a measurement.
{"material": "amorphous Si₅₂B₃₆Sr₁₂ oxide", "family": "silicate glasses and oxynitrides", "design": {"base": "Si", "second": "B", "second_percent": 36, "third": "Sr", "third_percent": 12, "fourth": null, "fourth_percent": 0, "nitrogen": 0}, "nominal_atomic_percent": {"B": 13.33, "O": 62.96, "Si": 19.26, "Sr": 4.44}, "method": "One cell of this glass, which learned potentials quenched from the melt and DFT then relaxed. One cell's values scatter about the glass's. Springs kept the hot anions from pairing. So fast a quench leaves more disorder than a real glass has, and the composition may really crystallise or unmix. VASP then calculated the cells in r²SCAN+rVV10 at one k-point, without spin. A cell counts as relaxed if no force is over 0.15 eV/Å. A learned potential proposes how the ions follow a strain or a field, and directions in which it slides are pinned. That can leave one cell's modulus a fifth too high. The moduli are Voigt's averages, an upper bound. Neighbours are counted within 1.32 times the cation's usual distance to its three nearest anions, and their means are over the cations. The mean bond length averages each kind of bond's median. The formation energy is from the elements' crystals and molecules, whose runs had their own cutoff and k-meshes, with no correction. The electrons' responses are plain r²SCAN's. The spectrum is of independent electrons on a finer mesh, with the empty bands raised by HSE06's shift. Tauc's line is fitted where α is 30,000 to 200,000 per cm, and no gap is given where it ends well below the cells' lowest transitions. The index is at 633 nm, from ε∞ in a finite field, with that spectrum's dispersion.", "check_against_measurements": {"summary": "Against measurements on dense films and bulk glasses of oxides and oxynitrides, this method's mean error, and its root-mean-square error in a change, were: density 1% low and 5% (45 cases); Young's modulus 18% low and 21% (29 cases); index 1% high and 3% (34 cases); dielectric constant κ 3% low and 37% (76 cases); Tauc gap 13% low and 23% (31 cases, and 1 with no value). Over amorphous materials of all sorts, they were 1% high and 2% for 50 bond lengths, and 1% high and 13% for 53 coordination numbers. No formation energy or thermal conductivity was compared.", "properties": {"density": {"bar": "met", "least_change_taken_as_resolved": "12%"}, "Young's modulus": {"bar": "missed, with an error in a change of 21% (23% among films), against a bar of 11% and 64% for predicting no change", "least_change_taken_as_resolved": "26%"}, "refractive index": {"bar": "missed, with an error in a change of 4.1% among films, against a bar of 3.5% and 19% for predicting no change", "least_change_taken_as_resolved": "7%"}, "dielectric constant κ": {"bar": "missed, with an error in a change of 37% (45% among films), against a bar of 15% and 90% for predicting no change", "least_change_taken_as_resolved": "57%"}, "Tauc gap": {"bar": "missed, with an error in a change of 23%, against a bar of 9% and 39% for predicting no change", "least_change_taken_as_resolved": "26%"}, "mean bond length": {"bar": "missed, with an error in a change of 2.7% among films, against a bar of 2% and 22% for predicting no change", "least_change_taken_as_resolved": "4%"}, "mean coordination number": {"bar": "missed, with an error in a change of 13% (15% among films), against a bar of 10% and 69% for predicting no change", "least_change_taken_as_resolved": "17%"}}}, "atoms_in_the_cell": {"B": 12, "O": 61, "Si": 19, "Sr": 5}, "density_g_per_cm3": 2.616, "youngs_modulus_gpa": 60.206, "mean_coordination": 4.083, "mean_bond_length_angstrom": 1.798, "formation_energy_ev_per_atom": -2.892, "static_dielectric_constant": 5.393, "refractive_index": 1.531, "tauc_gap_ev": 7.177, "bulk_modulus_gpa": 40.53, "shear_modulus_gpa": 24.036, "electronic_dielectric_constant": 2.315, "hse06_gap_between_levels_at_gamma_ev": 6.147, "failures": [], "structure_from_the_learned_potential": {"cubic_cell_side_angstrom": 10.967, "positions_angstrom": {"B": [[5.275, 10.522, 10.237], [1.201, 0.996, 3.358], [2.576, 9.376, 8.648], [2.022, 9.291, 6.323], [3.249, 9.437, 0.001], [4.847, 6.029, 5.644], [0.992, 7.188, 3.645], [10.067, 9.496, 10.21], [9.778, 0.98, 10.589], [1.38, 3.913, 8.906], [7.492, 8.856, 2.228], [8.022, 10.649, 6.631]], "O": [[7.62, 4.562, 9.609], [5.971, 1.121, 1.83], [7.528, 0.156, 7.844], [0.044, 6.993, 4.686], [3.003, 3.283, 5.821], [1.385, 6.803, 0.433], [7.244, 9.972, 2.969], [7.975, 9.38, 6.272], [3.861, 5.707, 6.563], [5.038, 0.281, 7.197], [10.525, 10.908, 10.188], [10.13, 3.18, 1.953], [1.762, 10.466, 8.777], [10.699, 8.807, 0.347], [10.446, 9.048, 8.872], [0.346, 4.324, 4.103], [6.461, 2.51, 8.061], [0.735, 2.875, 8.323], [0.239, 0.21, 3.479], [0.676, 9.598, 6.617], [3.165, 8.808, 9.738], [9.618, 2.072, 9.776], [5.971, 9.41, 9.766], [10.524, 0.676, 7.661], [7.963, 3.186, 5.159], [2.557, 9.497, 5.145], [4.65, 10.441, 3.495], [1.282, 4.547, 1.672], [2.839, 8.852, 7.413], [5.398, 4.963, 4.92], [8.593, 0.616, 5.717], [5.586, 3.582, 2.836], [4.255, 10.344, 0.175], [9.567, 5.208, 5.891], [0.902, 4.498, 10.056], [7.407, 5.552, 3.141], [9.201, 0.964, 0.857], [9.984, 5.789, 2.523], [9.294, 3.056, 7.38], [0.641, 8.154, 2.694], [6.377, 1.116, 4.424], [2.533, 4.352, 8.35], [2.193, 1.784, 3.332], [5.834, 5.666, 0.207], [8.427, 7.946, 2.708], [2.412, 9.123, 1.036], [5.126, 4.529, 8.984], [1.269, 5.263, 6.347], [7.251, 4.768, 7.118], [7.615, 3.058, 1.291], [2.1, 6.489, 3.61], [5.111, 3.144, 0.298], [4.738, 6.056, 2.677], [8.62, 9.477, 10.376], [5.62, 0.75, 9.729], [3.294, 5.01, 0.029], [7.261, 7.261, 9.654], [5.197, 7.297, 5.42], [8.366, 6.128, 0.689], [8.621, 1.539, 3.273], [6.815, 8.577, 1.072]], "Si": [[1.722, 5.257, 0.256], [0.261, 10.243, 8.119], [5.837, 5.162, 3.35], [7.892, 1.649, 4.698], [6.591, 4.06, 8.43], [7.27, 8.691, 10.458], [6.122, 0.931, 8.164], [6.016, 0.132, 3.13], [6.049, 2.709, 1.54], [4.778, 4.586, 10.586], [0.09, 5.454, 5.297], [8.498, 6.351, 2.271], [2.725, 4.548, 6.735], [10.874, 4.449, 2.542], [8.874, 2.188, 1.828], [1.0, 8.239, 1.083], [7.293, 5.866, 10.504], [10.26, 2.146, 8.285], [8.531, 4.071, 6.388]], "Sr": [[3.025, 4.198, 3.511], [3.874, 8.19, 3.468], [9.927, 9.431, 4.595], [3.651, 0.895, 5.325], [5.711, 8.754, 7.189]]}}, "structure_relaxed_by_dft": {"cubic_cell_side_angstrom": 10.966, "positions_angstrom": {"B": [[5.281, 10.542, 10.242], [1.211, 0.997, 3.353], [2.577, 9.357, 8.632], [1.995, 9.282, 6.308], [3.255, 9.439, 10.956], [4.855, 6.038, 5.642], [1.004, 7.186, 3.651], [10.051, 9.477, 10.212], [9.779, 0.968, 10.583], [1.373, 3.922, 8.906], [7.484, 8.858, 2.23], [8.036, 10.661, 6.633]], "O": [[7.623, 4.557, 9.606], [5.952, 1.116, 1.838], [7.551, 0.185, 7.846], [0.05, 6.994, 4.691], [3.019, 3.288, 5.824], [1.383, 6.801, 0.444], [7.241, 9.978, 2.97], [7.987, 9.388, 6.278], [3.868, 5.717, 6.564], [5.044, 0.251, 7.223], [10.523, 10.893, 10.169], [10.128, 3.179, 1.957], [1.752, 10.441, 8.777], [10.692, 8.796, 0.349], [10.421, 9.029, 8.868], [0.341, 4.323, 4.111], [6.442, 2.52, 8.043], [0.708, 2.901, 8.311], [0.234, 0.223, 3.442], [0.652, 9.589, 6.622], [3.183, 8.807, 9.724], [9.609, 2.063, 9.772], [5.971, 9.424, 9.764], [10.527, 0.681, 7.657], [7.96, 3.199, 5.149], [2.516, 9.497, 5.122], [4.645, 10.438, 3.521], [1.289, 4.538, 1.678], [2.821, 8.833, 7.391], [5.416, 4.97, 4.923], [8.604, 0.627, 5.71], [5.599, 3.58, 2.834], [4.248, 10.364, 0.166], [9.568, 5.209, 5.9], [0.902, 4.504, 10.062], [7.428, 5.539, 3.139], [9.221, 0.95, 0.862], [10.003, 5.796, 2.512], [9.258, 3.048, 7.381], [0.656, 8.155, 2.7], [6.378, 1.118, 4.433], [2.536, 4.352, 8.351], [2.211, 1.778, 3.348], [5.844, 5.658, 0.219], [8.426, 7.946, 2.707], [2.407, 9.124, 1.018], [5.127, 4.549, 8.987], [1.274, 5.262, 6.353], [7.241, 4.783, 7.116], [7.613, 3.037, 1.27], [2.11, 6.479, 3.617], [5.103, 3.139, 0.296], [4.758, 6.065, 2.682], [8.607, 9.471, 10.393], [5.654, 0.772, 9.746], [3.297, 5.012, 0.045], [7.242, 7.261, 9.654], [5.201, 7.311, 5.415], [8.373, 6.134, 0.685], [8.615, 1.54, 3.267], [6.799, 8.576, 1.077]], "Si": [[1.724, 5.256, 0.266], [0.241, 10.237, 8.13], [5.852, 5.158, 3.351], [7.895, 1.658, 4.695], [6.585, 4.067, 8.426], [7.253, 8.69, 10.463], [6.132, 0.936, 8.17], [6.009, 0.131, 3.143], [6.046, 2.701, 1.535], [4.778, 4.589, 10.59], [0.09, 5.456, 5.308], [8.511, 6.35, 2.269], [2.733, 4.557, 6.739], [10.879, 4.444, 2.545], [8.879, 2.181, 1.821], [0.998, 8.24, 1.086], [7.298, 5.864, 10.501], [10.245, 2.153, 8.277], [8.52, 4.08, 6.387]], "Sr": [[3.032, 4.191, 3.518], [3.869, 8.192, 3.468], [9.93, 9.444, 4.578], [3.652, 0.888, 5.344], [5.742, 8.739, 7.193]]}}, "run_times": ["melt and quench on the learned potential PET-MAD-S 1.6 (with VASP's single points, to correct its pressure), 6 runs (97 to 103 atoms): 4,350 to 5,106 s each on 4 vCPUs (Intel Xeon).", "r²SCAN+rVV10 relaxation in VASP, 6 runs (97 to 103 atoms): 294 to 1,303 s each on 16 vCPUs (AMD EPYC, Intel Xeon).", "r²SCAN response to a field in VASP, 4 runs (97 to 100 atoms): 801 to 1,680 s each on 16 vCPUs (AMD EPYC, Intel Xeon).", "r²SCAN+rVV10 force constants in VASP, 4 runs (97 to 100 atoms): 436 to 774 s each on 16 vCPUs (AMD EPYC, Intel Xeon).", "r²SCAN+rVV10 elastic constants in VASP, 6 runs (97 to 103 atoms): 683 to 1,530 s each on 16 vCPUs (AMD EPYC, Intel Xeon).", "HSE06 levels in VASP, 4 runs (97 to 100 atoms): 129 to 212 s each on 16 vCPUs (AMD EPYC).", "r²SCAN optical spectrum in VASP, 4 runs (97 to 100 atoms): 454 to 881 s each on 16 vCPUs (AMD EPYC, Intel Xeon).", "r²SCAN response to a field in VASP (again, by damped steps, as the Born charges had missed their sum rule), 2 runs (97 atoms): 1,309 to 3,187 s each on 16 vCPUs (AMD EPYC)."]}